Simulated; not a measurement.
{"formula": "Pd6Zn5", "space_group": "Immm", "property": "plasma frequency and Fermi velocity", "method": {"name": "r²SCAN", "program": "The DFT code and BoltzTraP2 26.3.1", "known_error": "In our tests on 28 metals, its plasma frequencies missed the measured ones by 13% in the median and were mostly too high, most of all in the magnets Fe and FeSn, at 1.7 and 2.6 times the measured."}, "notes": ["BoltzTraP2 interpolated the bands from 4232 irreducible k-points. The sums over the Fermi surface are at 300 K, without spin–orbit coupling. The plasma frequency is Drude's, unscreened. All electrons are taken to have one mean free path λ, which isn't calculated. Correlations that make electrons heavier are left out."], "structure": {"cell": {"a": 4.234, "b": 5.978, "c": 12.643}, "sites": [["Pd", "4g", 0, 0.2575, 0], ["Pd", "8l", 0, 0.2454, 0.3358], ["Zn", "2b", 0, 0.5, 0.5], ["Zn", "4i", 0, 0, 0.165], ["Zn", "4j", 0.5, 0, 0.3326]], "relaxed_in": "r²SCAN", "starting_structure": "a calculated one from the Alexandria database"}, "values": {"plasma_frequency_eV": 5.3, "rms_fermi_velocity_1e5_m_per_s": 8.99, "resistivity_times_mean_free_path_1e-16_ohm_m2": 17.2, "lowest_plasma_frequency_eV": 5.05, "highest_plasma_frequency_eV": 5.52, "resistivity_times_mean_free_path_along_best_axis_1e-16_ohm_m2": 16.7, "resistivity_times_mean_free_path_along_worst_axis_1e-16_ohm_m2": 17.8}, "ground_state": {"method": "r²SCAN", "program": "dft", "energy_above_hull_meV_per_atom": 46, "magnetic_order": "none"}, "notes_on_the_results": {"notes": ["The plasma frequency is 5.52 eV along c, 5.32 along a and 5.05 along b, with a root mean square of 5.30. On their own k-mesh, these sums have 0.19 states per eV and atom at the Fermi level.", "The resistivity times λ is 16.7 × 10⁻¹⁶ Ω m² along c, 17.2 along a and 17.8 along b, with a harmonic mean of 17.2."]}, "run_times": {"this_property": ["r²SCAN single point with band energies, 13 runs (11 atoms, 320 k-points): from 10 s (bands at 93 k-points) to 32 s (bands at 1,058 k-points) on 16 vCPUs (AMD EPYC), summing to 4.8 min.", "BoltzTraP2, band interpolation and Boltzmann transport, 4 runs (11 atoms, 6 bands): from 16 s (578 irreducible k-points) to 25 s (1,513 irreducible k-points) on 4 vCPUs (AMD EPYC), summing to 75 s.", "BoltzTraP2, band interpolation and Boltzmann transport (11 atoms, 6 bands, 4,232 irreducible k-points): 58 s on 32 vCPUs (AMD EPYC).", "Together these used 1.9 vCPU-hours."]}}